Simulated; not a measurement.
{"formula": "LaAg6Ga2", "space_group": "P4/mmm", "property": "orbital make-up of the electronic states", "method": {"name": "r²SCAN, with Löwdin's projections of the states", "program": "our DFT code", "known_error": "In our tests on 61 crystals, our DFT code and VASP agreed within 0.05 eV on a centre and 1 point on a share nine times in ten, but another choice of orbitals often changes a share by 10 to 60% of itself, and typically moves a centre by 0.1 eV, or by 0.3 for an early metal's d and 0.7 for a metal's p."}, "notes": ["Our DFT code projects the states on free atoms' orbitals, made orthogonal by Löwdin's method, and our own script averages over energy, so counts and shares are approximate.", "A shell's centre is the mean energy of the middle 80% of its filled states, over all its element's atoms, and its marks are the means around their 10% and 90% points. Its count includes its share of the bonds, so a formally empty shell has one too.", "Energies are from the Fermi level, and states are counted down to −12 eV, or −17 for La 5d, Ga 4s and Ga 4p. A shell may have gaps between its marks, so its centre is a mean and needn't be a level. Weight in a distant band can pull a mark far out, and the centre too.", "Densities of states are of both spins, and are converged to about 5%, except beside narrow peaks and in dips. Those at the Fermi level are averaged over about 0.1 eV, so beside a steep edge they take in its tail.", "The rest of the states lies in shells that aren't named, such as most elements' outer s, or in no orbital, as between the atoms. Most metals' empty p shells aren't projected on, so their neighbours' counts and shares take in part of that weight.", "The d shell of La is wide enough to take in part of the neighbours' states, so its weight in the filled states and at the Fermi level can be too high.", "The f shell of La is empty in the free atom, so its count is mixed in from other states, and its weight in the filled states and at the Fermi level depends much on the projection."], "structure": {"cell": {"a": 4.423, "c": 8.941}, "sites": [["La", "1a", 0, 0, 0], ["Ag", "1b", 0, 0, 0.5], ["Ag", "1d", 0.5, 0.5, 0.5], ["Ag", "4i", 0, 0.5, 0.2968], ["Ga", "2h", 0.5, 0.5, 0.1377]], "relaxed_in": "r²SCAN", "starting_structure": "a calculated one from the Alexandria database"}, "values": {"filled_shells": {"La 5d": {"electrons_per_atom": 2.1, "centre_eV": -2.08, "lower_mark_eV": -6.5, "upper_mark_eV": -0.2}, "La 4f": {"electrons_per_atom": 0.1, "centre_eV": -1.65, "lower_mark_eV": -5.3, "upper_mark_eV": -0.1}, "Ag 4d": {"electrons_per_atom": 9.8, "centre_eV": -4.85, "lower_mark_eV": -6.0, "upper_mark_eV": -3.6}, "Ga 4s": {"electrons_per_atom": 1.2, "centre_eV": -6.77, "lower_mark_eV": -8.4, "upper_mark_eV": -2.3}, "Ga 4p": {"electrons_per_atom": 2.5, "centre_eV": -2.48, "lower_mark_eV": -6.2, "upper_mark_eV": -0.3}}, "states_at_the_fermi_level_per_eV_per_atom": 0.4, "mean_states_per_eV_per_atom_in_ranges_from_the_fermi_level": {"−1.5 to 0 eV": 0.41, "−0.3 to 0 eV": 0.46, "0 to 0.3 eV": 0.35, "0 to 1.5 eV": 0.35}, "shares_at_the_fermi_level_percent": {"Ga 4p": 31, "La 5d": 25, "Ag 4d": 9, "Ga 4s": 3, "La 4f": 2, "the rest": 29}, "states_at_the_fermi_level_per_eV_per_atom_of_its_element": {"La 5d": 0.91, "La 4f": 0.089, "Ag 4d": 0.054, "Ga 4s": 0.054, "Ga 4p": 0.55}}, "ground_state": {"method": "r²SCAN", "program": "our DFT code", "energy_above_hull_meV_per_atom": 37, "magnetic_order": "none"}, "notes_on_the_results": {"notes": ["Within 1.5 eV of the Fermi level the density of states, per eV and atom and averaged over about 0.1 eV, is highest (0.48) at −0.30 eV. Within 1.5 eV of the Fermi level it is lowest (0.27) at the lower end of that range."]}, "run_times": {"this_property": ["Our DFT code, r²SCAN single point with density of states (9 atoms, 256 k-points, 1,800-point k-mesh for the density of states): 26 s on 16 vCPUs (AMD EPYC)."]}}